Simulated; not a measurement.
{"formula": "BaRh3As2", "space_group": "C2/m", "property": "relaxed structure and formation energy", "method": {"name": "r²SCAN", "program": "dft", "known_error": "On compounds other than oxides and halides in our tests, it missed measured formation enthalpies by 0.06 eV per atom and volumes by 1.6% on average. Its competing phases and elements may have used any of our builds. Put on one zero, their energies agreed within 0.13 meV per atom in nine of ten, but about one magnetic run in fifty ended in another state."}, "notes": ["A learned potential took the relaxation's first steps, and DFT finished it. No distortion of lower symmetry was looked for, except any that an order of spins or orbitals brings, so the crystal may be unstable against one.", "The hull is built from a list of measured and predicted phases of these elements, in the same method. Most of those were relaxed by a learned potential and then loosely by DFT, which in a few left the potential's cell as it was.", "In our tests the cohesive energies of 22 transition metals missed by 0.4 eV per atom on average, and a compound carries its elements' errors in proportion.", "The states at the Fermi level are averaged over about 0.1 eV.", "A label such as Rh1 counts that element's sites, in the structure's order.", "The formation energy is relative to bcc Ba, fcc Rh and black As (not its usual form).", "Our list of phases has no other structure of this formula, so none was compared."], "structure": {"cell": {"a": 15.443, "b": 4.087, "c": 8.308, "beta": 114.57}, "sites": [["Ba", "4i", 0.1444, 0, 0.0646], ["Rh", "4i", 0.0457, 0, 0.3894], ["Rh", "4i", 0.3129, 0, 0.5596], ["Rh", "4i", 0.4049, 0, 0.3397], ["As", "4i", 0.1856, 0, 0.6625], ["As", "4i", 0.4764, 0, 0.7761]], "relaxed_in": "r²SCAN", "before_relaxation": {"source": "a calculated one from the Alexandria database", "space_group": "C2/m", "cell": {"a": 15.641, "b": 4.13, "c": 8.286, "beta": 114.75}, "sites": [["Ba", "4i", 0.1461, 0, 0.0653], ["Rh", "4i", 0.0446, 0, 0.3856], ["Rh", "4i", 0.3137, 0, 0.5611], ["Rh", "4i", 0.4056, 0, 0.3392], ["As", "4i", 0.1855, 0, 0.6613], ["As", "4i", 0.4774, 0, 0.7817]]}}, "values": {"formation_energy_eV_per_atom": -0.746, "energy_above_hull_meV_per_atom": 35, "cohesive_energy_eV_per_atom": 4.76, "band_gap_eV": 0.0, "states_at_fermi_level_per_eV_per_atom": 0.58, "unenhanced_sommerfeld_coefficient_mJ_per_K2_per_mol_of_atoms": 1.36, "density_g_per_cm3": 8.3, "volume_Å3_per_atom": 19.87, "magnetic_order": "none", "dimensions_of_bonding": 3, "is_polar": false, "nearest_neighbours_Å": {"Rh–As": 2.4, "Ba–As": 3.36}, "neighbours": {"Ba": "7 As (2 at 3.36, 4 at 3.39 and 1 at 3.65 Å) and 7 Rh at 3.56 to 3.73 Å", "Rh1": "3 As (1 at 2.40 and 2 at 2.41 Å) and 7 Rh (1 at 2.74, 4 at 2.89 and 2 at 2.90 Å)", "Rh2": "4 As (1 at 2.42, 1 at 2.45 and 2 at 2.76 Å) and 5 Rh (2 at 2.71, 1 at 2.74 and 2 at 2.89 Å) [RhAs₄ tetrahedron, uneven bonds, angles 96 to 119°]", "Rh3": "3 As (1 at 2.40 and 2 at 2.47 Å) and 6 Rh at 2.74 to 3.03 Å [1 more As at 3.32 Å]", "As1": "6 Rh at 2.40 to 2.76 Å and 3 Ba (2 at 3.36 and 1 at 3.65 Å)", "As2": "4 Rh (1 at 2.40, 2 at 2.41 and 1 at 2.42 Å) and 4 Ba at 3.39 Å [AsRh₄Ba₄ square antiprism]"}, "lowest_mixture_of_other_formulas": [{"formula": "BaRh2As2", "space_group": "I4/mmm", "share_of_atoms": 0.833, "formation_energy_eV_per_atom": -0.937, "structure_is_from": "the Materials Project"}, {"formula": "Rh", "share_of_atoms": 0.167}], "energy_above_that_mixture_meV_per_atom": 35}, "notes_on_the_results": {"notes": ["Through its 7 As, Ba shares faces with 3 Ba, edges with 4 Ba and 8 Rh, and corners with 18 Rh. Through its 3 As, Rh1 shares edges with 2 Ba and 2 Rh, and corners with 7 Ba and 7 Rh (Rh–As–Rh 73 to 116°). Through its 4 As, Rh2 shares edges with 3 Ba and 5 Rh, and corners with 7 Ba and 8 Rh (Rh–As–Rh 96 to 140°). Through its 3 As, Rh3 shares edges with 3 Ba and 1 Rh, and corners with 4 Ba and 11 Rh (Rh–As–Rh 73 to 140°).", "The relaxed crystal is itself among the listed phases, one from Alexandria.", "No lower state came from starting with parallel or opposed spins."]}, "run_times": {"relaxation_and_ground_state": ["The learned potential PET-MAD, first guess at the structure, which DFT may not use (12 atoms): 18 s on 4 vCPUs (AMD EPYC).", "r²SCAN single point, 2 runs (12 atoms): 16 s (144 k-points, light settings) and 24 s (48 k-points, spin-polarised) on 4 vCPUs (AMD EPYC).", "r²SCAN single point, 9 runs (12 atoms): from 10 s to 19 s (both of those: 144 k-points, spin-polarised, light settings) on 16 vCPUs, summing to 1.9 min.", "r²SCAN relaxation (12 atoms, 200 k-points, 6 steps): 19 s on 16 vCPUs (AMD EPYC).", "r²SCAN single point with band energies (12 atoms, 200 k-points, bands at 277 k-points): 20 s on 16 vCPUs (AMD EPYC).", "Together these used 45 vCPU-minutes."]}}